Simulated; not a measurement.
{"formula": "VMoMnFeAl", "space_group": "R3m", "property": "electric field gradients and quadrupole couplings", "method": {"name": "r²SCAN", "program": "dft", "known_error": "In our tests on 74 crystals, none a known magnet or with a U, 83 quadrupole couplings lay typically 10% from the measured ones, but small ones can be far off, and in four salts with nearly degenerate d orbitals Fe's Mössbauer splittings were mostly 1.6 to 3 times too large."}, "notes": ["The gradients are for atoms at rest. Vzz is the tensor's principal value of largest size. A coupling is the size of eQVzz/h, for the isotope's tabulated quadrupole moment Q (Stone, IAEA, INDC(NDS)-0833, 2021).", "The gradients are those of the magnetic state, whose order, uneven filling of the orbitals or slight distortion can give a site a gradient or an asymmetry that the structure's symmetry forbids. Where it makes a site's atoms differ, the largest is given. An NQR line leaves out the hyperfine field of that order, which would split it.", "The remaining notes are on the crystal's structure and ground state.", "r²SCAN puts the magnetic metals Cr, Fe and Co too low in energy beside many of their compounds, so one that has been made can seem unstable, most of all where that element is among its competing phases.", "r²SCAN can give a metal moments that are too large, or that the real one lacks, and can choose the wrong order."], "caution": "Some of these results are doubtful; see the notes after them.", "values": {"sites": {"V": {"Vzz_1e21_V_per_m2": 0.91, "asymmetry": 0.0, "isotope": "51V", "quadrupole_coupling_size_MHz": 1.15, "highest_NQR_line_MHz": 0.246}, "Mo": {"Vzz_1e21_V_per_m2": -0.43, "asymmetry": 0.0, "isotope": "95Mo", "quadrupole_coupling_size_MHz": 0.227, "highest_NQR_line_MHz": 0.068}, "Mn": {"Vzz_1e21_V_per_m2": -2.38, "asymmetry": 0.0, "isotope": "55Mn", "quadrupole_coupling_size_MHz": 19.0, "highest_NQR_line_MHz": 5.7}, "Fe": {"Vzz_1e21_V_per_m2": 0.35, "asymmetry": 0.0}, "Al": {"Vzz_1e21_V_per_m2": -0.59, "asymmetry": 0.0, "Vzz_axis": "along c (along its bonds to Mo and V)", "isotope": "27Al", "quadrupole_coupling_size_MHz": 2.09, "highest_NQR_line_MHz": 0.628}}}, "structure": {"cell": {"a": 4.234, "c": 13.249}, "sites": [["V", "3a", 0, 0, 0], ["Mo", "3a", 0, 0, 0.4079], ["Mn", "3a", 0, 0, 0.6098], ["Fe", "3a", 0, 0, 0.8047], ["Al", "3a", 0, 0, 0.2022]], "relaxed_in": "r²SCAN", "starting_structure": "a calculated one from the Alexandria database"}, "ground_state": {"method": "r²SCAN", "program": "dft", "energy_above_hull_meV_per_atom": 110, "magnetic_order": "antiferromagnetic"}, "notes_on_the_results": {"notes": ["By Löwdin's projections, Al's p orbital along the axis of Vzz holds 0.96 electrons, and the two across it 0.95 each on average. These counts move charge from anions to cations, so they compare only between sites with like neighbours, and to about 0.03 electron. In our tests an imbalance of under 0.2 electron followed the gradient poorly.", "At V, Mo, Mn and Fe, a coarser mesh of k-points may change the gradient by up to a quarter, or by 0.04 × 10²¹ V/m² where it is small."]}, "run_times": {"this_property": ["r²SCAN single point with electric field gradients, 2 runs (10 atoms, spin-polarised): 41 s (1,350 k-points) and 2.1 min (3,200 k-points) on 16 vCPUs (Intel Xeon).", "r²SCAN single point (10 atoms, 722 k-points, spin-polarised): 33 s on 16 vCPUs (Intel Xeon).", "Together these used 53 vCPU-minutes."]}}